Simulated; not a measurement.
{"formula": "HfS3", "space_group": "P2_1/m", "property": "point defect", "of": {"defect": "Cl on S's site", "site": ["S", "2e", 0.7377, 0.25, 0.4466]}, "method": {"name": "HSE06 supercell at one k-point, with the atoms held where r²SCAN+rVV10 left them after a search in PBEsol, and corrected for its size", "program": "VASP 6.6.1, with our DFT code for the band gap and the permittivities, and pydefect 0.10.1 for the correction", "known_error": "Twenty donors' levels were 0.13 eV from measured ones on average, but the eight deeper than 0.1 eV were 0.3 off and the worst 1.2."}, "notes": ["A DX centre isn't ruled out, since the search has missed that deep state of charge −1 in other such donors. Only the nearest neighbours are listed, so longer bonds may be left out.", "A shallow level's depth isn't the hybrid's own, since the model takes its mass and permittivity from the study in r²SCAN.", "The remaining notes are on the crystal's structure and ground state.", "The gap in r²SCAN+rVV10 is typically 20 to 30% too narrow, by our tests."], "caution": "Some of these results are doubtful; see the notes after them.", "values": {"host_band_gap_eV": 1.97, "stable_charges": [1, 0], "further_charges_may_be_stable": true, "transition_levels": [{"charges": "+1/0", "above_valence_band_eV": 1.87, "below_conduction_band_eV": 0.1, "kind": "shallow donor"}]}, "structure": {"cell": {"a": 5.104, "b": 3.596, "c": 8.987, "beta": 97.43}, "sites": [["Hf", "2e", 0.2149, 0.25, 0.3453], ["S", "2e", 0.0302, 0.25, 0.8277], ["S", "2e", 0.6233, 0.25, 0.8301], ["S", "2e", 0.7377, 0.25, 0.4466]], "relaxed_in": "r²SCAN+rVV10", "starting_structure": "a calculated one from the Materials Project"}, "ground_state": {"method": "r²SCAN+rVV10", "program": "our DFT code", "energy_above_hull_meV_per_atom": 0, "magnetic_order": "none"}, "notes_on_the_results": {"notes": ["Charges from +1 to −1 were calculated, in a supercell of 48 atoms whose images lie 9.7 Å apart. There, at one k-point, VASP relaxed ten defect structures with PBEsol, and then, with r²SCAN+rVV10, the best at each charge that the defect held. A relaxation stops, often at its first step in the second functional, once it is predicted to gain under 4 meV more in the first or 8 meV in the second, and that gain is counted. One that runs out of steps may have up to 50 meV left. The size correction (after Kumagai and Oba) uses a static permittivity of 5.8 to 14.6 by axis. Of three sites it is on the one that is lowest at a charge of +1, by 0.91 and 0.93 eV in PBEsol. Its other charges were started only there, and on another site its levels may differ.", "VASP then ran HSE06 on two of the defect's structures and on the perfect cell, with the atoms held. Those are the states that were stable in r²SCAN or might become so, and the hybrid hasn't tested any other charge. The valence-band top is the perfect cell's highest level, moved by r²SCAN's step from its k-point to the true top, and the gap of 2.0 eV is HSE06's by our DFT code. These values leave out spin–orbit coupling, which hardly changes the ground state's gap.", "As the Fermi level rises through the gap, the defect's charge goes from +1 to 0. (+1/0) is shallow: no deeper state of its electron was found, and a hydrogen-like model with a calculated band mass of 0.67 free-electron masses binds it by roughly 0.1 eV. No negative state was found to be stable in the gap.", "Counting from the valence-band top, the study from r²SCAN+rVV10's energies, in the same gap, has (+1/0) shallow, about 0.1 eV from its own band's edge by a hydrogen-like model.", "At a charge of +1, it has 4 Hf at 2.66 to 2.79 Å and 1 S at 3.25 Å, where S had 4 Hf at 2.58 to 2.71 Å and 1 S at 3.26 Å.", "In HSE06 some of the charge is in a band at a charge of 0, so that state is left out.", "These further numbers aren't settled. A state at a charge of 0 isn't counted, since some of the charge is in a band. If it is counted, then by HSE06's own states, at +1 and 0, (+1/0) lies 0.00 eV inside the conduction band. The energy of so spread an electron depends on the cell. At its one k-point, the perfect crystal's lowest empty level lies 0.36 eV above the conduction-band bottom, and the electron gains up to 0.13 eV by exchange with itself."]}, "run_times": {"this_property": ["Our DFT code, r²SCAN single point, 2 runs (8 atoms): 3 s (60 k-points) and 7 s (252 k-points) on 4 vCPUs (AMD EPYC).", "Our DFT code, r²SCAN single point with band energies, 4 runs (8 atoms): from 4 s (60 k-points, bands at 11 k-points) to 10 s (120 k-points, bands at 4 k-points) on 4 vCPUs, summing to 27 s.", "Our DFT code, HSE06 single point with band energies (8 atoms, 96 k-points, bands at 4 k-points): 96 s on 16 vCPUs (Intel Xeon).", "Our DFT code, r²SCAN DFPT Γ-point phonons, permittivity and Born charges with their ground state (8 atoms, 96 k-points, 640-point k-mesh for the field's response in a reduced basis): 3.9 min on 16 vCPUs (AMD EPYC).", "pydefect, finite-size charge corrections, 10 runs: 2 s each on 4 vCPUs (Intel Xeon), summing to 20 s.", "Its runs, timed or not, include those on the perfect crystal, and the semilocal search for the defect's structures."]}}